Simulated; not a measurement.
{"property": "binding of a point defect to a dislocation", "host": "ZnTe", "host_structure": "zinc-blende", "dislocation": "30° Shockley partial", "burgers_vector": "1/6⟨112⟩, 2.50 Å long", "line": "⟨110⟩", "glide_plane": "{111}", "core": "Zn core", "form": "glide set, unreconstructed", "defect": "Cl in place of Te", "series": ["Substitutes for Te, and its vacancy, at the 30° Shockley partial (Zn core) in ZnTe, by defect", "Cl in place of Te at the dislocations of ZnTe, by dislocation"], "definition": "The defect's energy in the perfect crystal less that at its best place found at the core, each over the same cell without it, so that a positive value means attraction. The defect is defined by the atoms added and removed, and may take any shape. The main value has the Fermi level at the middle of each method's own gap, and on each side the charge that HSE06 makes stable there, among those found. The cores' own bands keep their filling.", "cell": "A periodic cell of 576 atoms, 17.3 Å long along the line, has two straight dislocations of opposite sign, joined by a ribbon of intrinsic stacking fault. Each lies 21 Å from the nearest other, and the cell was strained to cancel its mean stress, except along the line. The two cores are chemically unlike, and can carry opposite charges, which shifts each one's electrostatic potential. One dislocation takes the defect.", "method": "Plane-wave PAW DFT in our DFT code, at 0 K, with no vibrations or spin–orbit coupling. Every run has a cutoff of 330 eV (the middle of its fade, and below the program's default for many elements), with our DFT code's larger frozen core for Te, and Gaussian smearing of 0.01 eV. r²SCAN relaxed the structures, at its own lattice. The values in HSE06 and a dielectric-dependent r²SCAN hybrid (12.7% exact exchange, which is 1/ε∞ in r²SCAN) are single points on those. Each supercell's energy follows our DFT code's search for lower electronic states, magnetic ones included. The reference is a perfect supercell of 576 atoms with the same length along the line. Forces are under 0.02 eV/Å, at the k-point (¼, ¼, ¼). Charged cells have Kumagai and Oba's correction, with r²SCAN's static permittivity (a mean of 10.5), and the two cells are aligned by the potential at the atoms farthest from the cores. A charge counts only where our own test finds its carriers bound to the defect, and not spread through the cell or along a core. A carrier that only a hybrid's own relaxation would trap is missed.", "search": "At the core the learned potential PET-MAD made 57 relaxations, from unlike sites and from random leaps. At each charge of the main search another learned potential relaxed 37 starts. DFT relaxed 33 structures: the lowest of those and some sites picked for their strain or bonding, and at other charges its own lowest and some with a bond opened. The perfect crystal was searched likewise, with 14 in DFT.", "known_errors": "This kind of calculation missed its small check against measurements. In Si, r²SCAN binds neutral O 44% and neutral B 90% more strongly than measured, and neutral Au 53% more weakly, though measurements average over sites. A weaker check of sites, mostly against images of nitride alloys, passed with 9 of 10: in eight cases in GaN, AlN and diamond (four from one experiment) r²SCAN puts the solute on the observed side of the core, as its size alone would, and in GaN it picks the dislocation that gathers more Al, but not the one that gathers more Mg. Binding energies in other hosts, and the charge levels, are unchecked. In 15 repeats, a cell with 1.8 times the atoms changed r²SCAN's binding by 0.025 eV (3%) on average, and by up to 0.08 eV (20%) for a charged dopant in GaAs. In 5, a longer line changed it by 0.016 eV (1%) on average. In 29 random cases, two searches from different seeds, one twice as wide and neither with exchanges of atoms, gave main values within 0.05 eV in 25. For a vacancy and an interstitial in SiC they differed by 0.6 and 0.7 eV (19 and 66%). In 6 cases the energy at some charge differed by over 0.1 eV, so the other charges and the levels are less sure. On 67 bindings in 14 semiconductors, r²SCAN in VASP differed by 0.024 eV (2%) on average, and at most by 0.18 eV (43%), for Cu in InP. That leaves out five in which VASP ended in another spin state, and those in which it gave no value. In 58 tests of r²SCAN, PBEsol and RPBE on small cells, these settings gave forces within 0.5% of those at 600 eV with the default cores.", "doubts": ["A charged defect's binding here includes the electrostatic potential of a charged line, which depends on the distance to the other core, and in a real crystal on its screening."], "charge": {"at_the_core": -1, "in_the_perfect_crystal": 1}, "binding_energy_eV": {"r²SCAN": 0.46, "HSE06": 0.22, "dielectric-dependent r²SCAN hybrid": 0.39}, "agreement": "All find attraction. They span 0.24 eV, or 67% of their mean size.", "by_charge": {"+1": {"r²SCAN at the core": "3 Zn at 2.45–2.67 Å, 0.0 μB", "r²SCAN in the perfect crystal": "3 Zn at 2.60–2.62 Å, 0.0 μB", "binding_eV": {"r²SCAN": -0.09, "HSE06": -0.11}}, "0": {"r²SCAN at the core": "3 Zn at 2.50–2.56 Å, 1.0 μB", "r²SCAN in the perfect crystal": "4 Zn at 2.65–2.68 Å, 1.0 μB, and metastable, as freeing carriers to a band gains 0.18 eV"}, "−1": {"r²SCAN at the core": "3 Zn at 2.41–2.63 Å, 0.0 μB", "r²SCAN in the perfect crystal": "3 Zn at 2.38–2.86 Å, 0.0 μB", "binding_eV": {"r²SCAN": 1.55, "HSE06": 1.57}}, "−2": {"r²SCAN at the core": "3 Zn at 2.44–2.87 Å, 1.0 μB, but not stable while the clean core is neutral, so the core itself may hold these carriers", "r²SCAN in the perfect crystal": "not calculated"}, "−3": {"r²SCAN at the core": "3 Zn at 2.44–2.92 Å, 0.0 μB, but not stable while the clean core is neutral, so the core itself may hold these carriers", "r²SCAN in the perfect crystal": "leaves electrons in a band"}}, "charge_levels": {"about": "Transitions between the charges that count, in eV above the perfect crystal's valence edge, so with no shallow, hydrogen-like ones. HSE06 has only the charges that r²SCAN makes stable, or nearly so, in or near its gap, at the core or in the crystal. The core's are given only within the window in which the clean core stays neutral, as judged by the clean array's bands and by opening or forming a bond to trap two carriers, with like trials of one.", "r²SCAN": {"crystal's_gap": 1.8, "in_the_perfect_crystal": {"+1/−1": 1.44}, "window": [0.44, 1.04], "at_the_core": {"+1/−1": 0.62}, "binding_eV_with_the_Fermi_level_at_the_window's_ends": [-0.09, 0.75]}, "HSE06": {"crystal's_gap": 2.24, "in_the_perfect_crystal": {"+1/−1": 1.79}, "window": [0.5, 1.39], "at_the_core": {"+1/−1": 0.96}, "binding_eV_with_the_Fermi_level_at_the_window's_ends": [-0.11, 0.76]}}, "by_place": {"about": "r²SCAN's binding at each unlike place that it relaxed, with the charge +1 there and in the perfect crystal.", "columns": ["x from the core's middle (Å)", "y", "the clean site's volume (% over the crystal's)", "nearest atoms", "binding (eV)"], "rows": [[-9.9, 9.5, 0.0, "3 Zn at 2.59–2.62 Å", 0.02, "between the dislocations"], [-5.7, -1.2, 0.1, "3 Zn at 2.45–2.67 Å", -0.09], [5.7, -1.2, 0.8, "3 Zn at 2.45–2.67 Å", -0.1], [3.8, 2.4, 0.2, "3 Zn at 2.44–2.84 Å", -0.11], [-0.4, -4.4, 3.9, "2 Zn at 2.41–2.43 Å", -0.17], [0.1, 2.6, -1.9, "3 Zn at 2.34–2.69 Å", -0.18], [-2.2, -0.7, 2.3, "2 Zn at 2.29–2.52 Å", -0.28]]}, "structures_in_r²SCAN": {"about": "Of the main states. Atoms are given in Å from the guest, with z along the line, and at the core y normal to {111}. The crystal's nearest neighbours are 2.65 Å apart. A Löwdin charge depends on its basis, and suits only a comparison of the two places.", "clean_core": {"period_ang": 4.32, "in_8.65_ang_of_line": {"rings_of_3_4_5_or_7_atoms": {}, "atoms_without_their_four_usual_neighbours": {"Zn bonded to 3 Te": 2}}, "shortest_and_longest_bonds_ang": {"Zn–Te": [2.56, 2.72]}, "least_and_greatest_bond_angle_deg": [93, 125]}, "at_the_core": {"ang_from_the_core's_middle": 2.7, "side": "away from the extra half-plane (stretched)", "clean_site's_Voronoi_volume_percent_over_the_crystal's": 2.3, "clean_site's_neighbours": {"Zn": 4}, "electron's_potential_energy_at_the_clean_site_over_the_far_atoms'_eV": -0.49, "nearest_atoms": "3 Zn at 2.41–2.63 Å", "ang_off_its_site": 0.5, "host_atoms_that_moved_over_0.3_bonds": 2, "Lowdin_charge_e": -0.66, "moment_added_to_the_cell_muB": 0.0, "charge_correction_eV": 0.06, "atoms": ["Cl 0.00 0.00 0.00", "Zn -1.00 0.80 -2.04", "Zn 2.38 0.89 0.64", "Zn -0.94 0.70 2.35", "Zn 0.69 -3.36 0.59", "Te -3.39 -0.24 -1.97", "Zn 2.49 0.83 2.99", "Te -1.05 3.32 2.05", "Te 0.36 -0.22 -4.08", "Te -3.37 -0.26 2.33", "Te -1.87 -3.74 0.46", "Te -1.13 3.39 -2.26", "Te 2.52 3.40 -0.34", "Te 0.45 -0.21 4.44", "Te 2.01 -3.67 -1.60", "Te 4.54 -0.18 -0.86", "Zn -3.16 -2.88 -1.77", "Zn -4.66 0.66 0.17"]}, "in_the_perfect_crystal": {"nearest_atoms": "3 Zn at 2.60–2.62 Å", "ang_off_its_site": 0.24, "host_atoms_that_moved_over_0.3_bonds": 0, "Lowdin_charge_e": -0.66, "moment_added_to_the_cell_muB": 0.0, "charge_correction_eV": 0.07, "atoms": ["Cl 0.00 0.00 0.00", "Zn -1.34 0.95 -2.01", "Zn 2.43 0.95 0.15", "Zn -0.09 -2.61 0.15", "Zn -1.57 1.11 2.73", "Te -0.08 0.06 -4.13", "Te 3.62 0.06 -1.99", "Te 1.15 -3.44 -1.99", "Te -1.34 3.57 -1.93", "Te -3.82 0.07 -1.93", "Te 2.35 3.58 0.19", "Te 3.59 0.07 2.34", "Te 1.13 -3.41 2.34", "Te -2.59 -3.41 0.20", "Te -1.36 3.65 2.36", "Te -3.89 0.06 2.36", "Te -0.09 0.06 4.56"]}}, "run_times": ["r²SCAN relaxation of the host alone in the dipole's cell, with a search for lower electronic states, in our DFT code (576 atoms): 57 s on one H100.", "a search of a defect's sites and shapes, with the learned potential PET-MAD, 2 runs (576 atoms): 179 to 201 s each on 16 vCPUs (AMD EPYC).", "r²SCAN relaxation of the defect in the dipole's cell, with a search for lower electronic states, in our DFT code, 33 runs (576 atoms): 54 to 189 s each on one H100.", "relaxations with a learned potential, and not DFT, 9 runs (576 atoms): 4 to 18 s each on one shared H100.", "r²SCAN relaxation of the host after the guest has left, in the dipole's cell, with a search for lower electronic states, in our DFT code, 6 runs (576 atoms): 71 to 82 s each on one H100.", "HSE06 single point of the defect in the dipole's cell, with a search for lower electronic states, in our DFT code, 3 runs (576 atoms): 139 to 141 s each on one H100.", "HSE06 single point of the host alone in the dipole's cell, with a search for lower electronic states, in our DFT code (576 atoms): 124 s on one H100.", "r²SCAN relaxation of carriers that the clean core traps, in the dipole's cell, with a search for lower electronic states, in our DFT code, 6 runs (576 atoms): 71 to 359 s each on one H100.", "HSE06 single point of carriers that the clean core traps, in the dipole's cell, with a search for lower electronic states, in our DFT code, 3 runs (576 atoms): 129 to 148 s each on one H100.", "dielectric-dependent r²SCAN hybrid single point of the defect in the dipole's cell, with a search for lower electronic states, in our DFT code (576 atoms): 196 s on one H100.", "dielectric-dependent r²SCAN hybrid single point of the host alone in the dipole's cell, with a search for lower electronic states, in our DFT code (576 atoms): 190 s on one H100.", "r²SCAN relaxation of the host alone in the perfect supercell, with a search for lower electronic states, in our DFT code (576 atoms): 49 s on one H100.", "r²SCAN relaxation of the defect in the perfect supercell, with a search for lower electronic states, in our DFT code, 14 runs (576 atoms): 55 to 162 s each on one H100.", "HSE06 single point of the defect in the perfect supercell, with a search for lower electronic states, in our DFT code, 2 runs (576 atoms): 139 to 142 s each on one H100.", "HSE06 single point of the host alone in the perfect supercell, with a search for lower electronic states, in our DFT code (576 atoms): 127 s on one H100.", "dielectric-dependent r²SCAN hybrid single point of the defect in the perfect supercell, with a search for lower electronic states, in our DFT code (576 atoms): 191 s on one H100.", "dielectric-dependent r²SCAN hybrid single point of the host alone in the perfect supercell, with a search for lower electronic states, in our DFT code (576 atoms): 191 s on one H100."]}